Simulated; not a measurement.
{"formula": "ZrCuZn2", "space_group": "F-43m", "property": "relaxed structure and formation energy", "method": {"name": "r²SCAN", "program": "dft", "known_error": "On alloys and other crystals with few anions or none in our tests, it missed measured formation enthalpies by 0.05 eV per atom and volumes by 1.5% on average. Its competing phases and elements may have used any of our builds. Put on one zero, their energies agreed within 0.13 meV per atom in nine of ten, but about one magnetic run in fifty ended in another state."}, "notes": ["A learned potential took the relaxation's first steps, and DFT finished it. No distortion of lower symmetry was looked for, except any that an order of spins or orbitals brings, so the crystal may be unstable against one.", "The hull is built from a list of measured and predicted phases of these elements, in the same method. Most of those were relaxed by a learned potential and then loosely by DFT, which in a few left the potential's cell as it was.", "In our tests the cohesive energies of 22 transition metals missed by 0.4 eV per atom on average, and a compound carries its elements' errors in proportion.", "The states at the Fermi level are averaged over about 0.1 eV.", "A label such as Zn1 counts that element's sites, in the structure's order.", "The formation energy is relative to ω-Zr (lower in r²SCAN than its usual form), fcc Cu and hcp Zn."], "structure": {"cell": {"a": 6.242}, "sites": [["Zr", "4a", 0, 0, 0], ["Cu", "4c", 0.25, 0.25, 0.25], ["Zn", "4b", 0.5, 0.5, 0.5], ["Zn", "4d", 0.75, 0.75, 0.75]], "relaxed_in": "r²SCAN", "before_relaxation": {"source": "a calculated one from the Open Quantum Materials Database", "space_group": "F-43m", "cell": {"a": 6.293}, "sites": [["Zr", "4a", 0, 0, 0], ["Cu", "4c", 0.25, 0.25, 0.25], ["Zn", "4b", 0.5, 0.5, 0.5], ["Zn", "4d", 0.75, 0.75, 0.75]]}}, "values": {"formation_energy_eV_per_atom": -0.242, "energy_above_hull_meV_per_atom": 54, "cohesive_energy_eV_per_atom": 3.37, "band_gap_eV": 0.0, "states_at_fermi_level_per_eV_per_atom": 0.32, "unenhanced_sommerfeld_coefficient_mJ_per_K2_per_mol_of_atoms": 0.76, "density_g_per_cm3": 7.8, "volume_Å3_per_atom": 15.2, "magnetic_order": "none", "dimensions_of_bonding": 3, "is_polar": false, "nearest_neighbours_Å": {"Cu–Zn": 2.7, "Zr–Cu": 2.7, "Zr–Zn": 2.7}, "neighbours": {"Zr": "4 Cu at 2.70 Å and 10 Zn (4 at 2.70 and 6 at 3.12 Å)", "Cu": "10 Zn (4 at 2.70 and 6 at 3.12 Å) and 4 Zr at 2.70 Å", "Zn1": "4 Cu at 2.70 Å, 4 Zn at 2.70 Å and 6 Zr at 3.12 Å", "Zn2": "4 Zr at 2.70 Å, 4 Zn at 2.70 Å and 6 Cu at 3.12 Å"}, "lowest_mixture_of_other_formulas": [{"formula": "Zr6Cu7Zn16", "space_group": "Fm-3m", "share_of_atoms": 0.483, "formation_energy_eV_per_atom": -0.281, "structure_is_from": "the Materials Project"}, {"formula": "ZrCu2Zn", "space_group": "Fm-3m", "share_of_atoms": 0.267, "formation_energy_eV_per_atom": -0.248, "structure_is_from": "the Materials Project"}, {"formula": "ZrZn2", "space_group": "Fd-3m", "share_of_atoms": 0.25, "formation_energy_eV_per_atom": -0.374, "structure_is_from": "the Materials Project"}], "energy_above_that_mixture_meV_per_atom": 54}, "notes_on_the_results": {"notes": ["Another structure of this formula, one from Alexandria in space group Cmcm, lies 31 meV per atom below the crystal. That structure has a formation energy of −0.273 eV per atom and 15.4 Å³ per atom, and is listed with 8 atoms in its primitive cell. On its own mesh of k-points, that structure's gap is zero in r²SCAN.", "No lower state came from starting with parallel spins."]}, "run_times": {"relaxation_and_ground_state": ["The learned potential PET-MAD, first guess at the structure, which DFT may not use (4 atoms): 9 s on 4 vCPUs (Intel Xeon).", "r²SCAN single point, 4 runs (4 atoms): from 4 s to 8 s (both of those: 8×8×8 k-mesh, spin-polarised, light settings) on 4 vCPUs, summing to 25 s.", "r²SCAN relaxation, 2 runs (4 atoms, 4 steps): 10 s (9×9×9 k-mesh) and 19 s (15×15×15 k-mesh) on 4 vCPUs (Intel Xeon).", "r²SCAN single point with band energies (4 atoms, 9×9×9 k-mesh, bands at 132 k-points): 10 s on 4 vCPUs (Intel Xeon).", "Together these used 4.9 vCPU-minutes."]}}